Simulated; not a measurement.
{"formula": "SiC", "space_group": "R3m", "property": "band gap under pressure", "method": {"name": "r²SCAN, from cells of slightly less and more volume with the shape and atoms relaxed, at 0 K", "program": "dft", "known_error": "In our tests of r²SCAN on nine mostly stiff crystals without moments, the gap's dE/d ln V was on average 1.0 eV from the measured one and its dE/dP 7 meV per GPa, though a soft crystal's error per GPa can be many times that."}, "notes": ["The remaining notes are on the crystal's structure and ground state.", "The gap in r²SCAN is typically 20 to 30% too narrow, by our tests."], "caution": "Some of these results are doubtful; see the notes after them.", "structure": {"cell": {"a": 3.078, "c": 128.413}, "sites": [["Si", "3a", 0, 0, 0], ["Si", "3a", 0, 0, 0.0392], ["Si", "3a", 0, 0, 0.0785], ["Si", "3a", 0, 0, 0.1569], ["Si", "3a", 0, 0, 0.1961], ["Si", "3a", 0, 0, 0.2745], ["Si", "3a", 0, 0, 0.3137], ["Si", "3a", 0, 0, 0.3922], ["Si", "3a", 0, 0, 0.451], ["Si", "3a", 0, 0, 0.5098], ["Si", "3a", 0, 0, 0.5686], ["Si", "3a", 0, 0, 0.6275], ["Si", "3a", 0, 0, 0.6863], ["Si", "3a", 0, 0, 0.7647], ["Si", "3a", 0, 0, 0.804], ["Si", "3a", 0, 0, 0.8824], ["Si", "3a", 0, 0, 0.9216], ["C", "3a", 0, 0, 0.0147], ["C", "3a", 0, 0, 0.0539], ["C", "3a", 0, 0, 0.0932], ["C", "3a", 0, 0, 0.1716], ["C", "3a", 0, 0, 0.2108], ["C", "3a", 0, 0, 0.2892], ["C", "3a", 0, 0, 0.3285], ["C", "3a", 0, 0, 0.4069], ["C", "3a", 0, 0, 0.4658], ["C", "3a", 0, 0, 0.5246], ["C", "3a", 0, 0, 0.5834], ["C", "3a", 0, 0, 0.6422], ["C", "3a", 0, 0, 0.701], ["C", "3a", 0, 0, 0.7794], ["C", "3a", 0, 0, 0.8187], ["C", "3a", 0, 0, 0.8971], ["C", "3a", 0, 0, 0.9363]], "relaxed_in": "r²SCAN", "starting_structure": "a calculated one from the Materials Project"}, "values": {"gap_slope_with_pressure_meV_per_GPa": 0.5, "gap_slope_with_log_volume_eV": -0.12, "least_direct_gap_slope_with_log_volume_eV": -0.36, "hydrostatic_bulk_modulus_GPa": 228}, "measured": ["Measured on SiC (3C, F-43m): bulk modulus 227 GPa (Raman).", "Measured on SiC (β, F-43m): bulk modulus 220 GPa.", "Measured on SiC (phase not stated): bulk modulus 213 GPa (ceramic).", "Measured on SiC (3C, F-43m): pressure slope of the gap -3.4 meV/GPa (reanalysed experimental data, absorption edge).", "Measured on SiC (3C, F-43m): pressure slope of the gap -4 meV/GPa (indirect gap, initial slope at zero pressure, corrected for TO(X) phonon shift, optical absorption)."], "ground_state": {"method": "r²SCAN", "program": "dft", "energy_above_hull_meV_per_atom": 0, "band_gap_eV": 2.36, "magnetic_order": "none"}, "notes_on_the_results": {"notes": ["With 2% less and more volume (steps of 0.02 in ln V), and the shape and atoms relaxed, the pressure changes by +4.73 and −4.38 GPa, which is a bulk modulus of 228 GPa. Each 1% of volume changes a by 0.33% and c by 0.33%.", "The r²SCAN gap changes by +2 meV when squeezed and by −3 meV when stretched, so dE/d ln V is −0.12 eV and dE/dP is 0.5 meV per GPa.", "The least direct gap changes by +7 meV when squeezed and by −8 meV when stretched, so its dE/d ln V is −0.36 eV and its dE/dP is 1.6 meV per GPa.", "A slope of under 1 eV in the volume is within the method's error, so even its sign is unsure.", "The remaining notes are on the crystal's structure and ground state.", "One structure of this formula that might lie lower, SiC (a second form in space group R3m, with 98 atoms in its primitive cell), went uncalculated, so the energy above the hull may be too low."]}, "run_times": {"this_property": ["r²SCAN relaxation in a fixed cell, 5 runs (34 atoms, 169 k-points): from 13 s (2 steps) to 31 s (4 steps) on 16 vCPUs (AMD EPYC), summing to 92 s.", "r²SCAN single point with band energies, 3 runs (34 atoms, 64 k-points, bands at 20 k-points): 10 to 12 s each on 16 vCPUs (AMD EPYC), summing to 33 s.", "Together these used 33 vCPU-minutes."]}}